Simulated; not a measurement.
{"formula": "CuBe2GaSe4", "space_group": "I-42m", "property": "phonon spectrum", "method": {"name": "harmonic phonons by finite displacements in r²SCAN", "program": "The DFT code for the forces and phonopy 4.13 for the interpolation, with our own scripts for the force constants and sums", "known_error": "In our tests of r²SCAN on insulators without moments, the highest optical frequency at Γ, without any longitudinal shift, was typically 1.3% from the measured one (91 crystals) and the entropy at 298 K 1.2% (62), with nine in ten within about 6 and 4%, but one soft polar mode was 30% too low."}, "notes": ["The force constants are from frozen waves at 4 distinct wavevectors, on a superlattice that is at least 10 Å across.", "The LO–TO splitting is from Born charges and ε∞ found by perturbation theory with r²SCAN.", "The optical frequencies at Γ are without the shift of the longitudinal modes.", "The sums over the modes are given whether or not the crystal survives to each temperature, and leave out anharmonicity and thermal expansion.", "An instability between the calculated wavevectors could be missed, as could a weak one to a uniform strain.", "The Debye temperature is that of a Debye spectrum with the same mean frequency, and can lie far from the usual one, which rests on the sound waves.", "The dispersion's lines are in the reciprocal axes of the conventional cell, and run from Γ up to the wave that doubles the primitive cell. A point with * is interpolated, which is least sure for the lowest branches, and can make a real mode imaginary. At ζ = 0 the longitudinal modes have their shift for that direction.", "Wavevectors q are in the reciprocal axes of the conventional cell.", "The remaining notes are on the crystal's structure and ground state.", "r²SCAN puts Cu's and Ag's filled d levels too high, so such a compound's gap is typically 0.6 to 1.1 eV too narrow, and can close."], "structure": {"cell": {"a": 5.37, "c": 10.769}, "sites": [["Cu", "2a", 0, 0, 0], ["Be", "4d", 0, 0.5, 0.25], ["Ga", "2b", 0, 0, 0.5], ["Se", "8i", 0.248, 0.248, 0.1355]], "relaxed_in": "r²SCAN", "starting_structure": "a calculated one, made by putting other elements into a structure from the Materials Project or the Crystallography Open Database and relaxing it with the learned potential PET-OMat"}, "values": {"has_imaginary_modes": false, "highest_frequency_cm-1": 537, "optical_frequencies_at_gamma_cm-1": [98, 98, 104, 125, 125, 161, 183, 196, 198, 198, 205, 213, 249, 249, 271, 385, 431, 431, 468, 468, 508], "highest_longitudinal_frequency_at_gamma_cm-1": 537, "frequencies_at_zone_boundary_cm-1": {"q = (1/2, 1/2, 0)": [66, 74, 74, 76, 88, 98, 113, 114, 174, 177, 181, 197, 201, 210, 224, 255, 255, 269, 434, 442, 456, 457, 468, 496], "q = (0, 0, 1)": [70, 70, 87, 97, 97, 99, 99, 124, 136, 154, 197, 197, 200, 215, 221, 251, 251, 280, 384, 424, 424, 494, 494, 537], "q = (1/2, 0, 1/2)": [77, 78, 82, 89, 105, 110, 134, 138, 153, 153, 179, 194, 203, 205, 209, 260, 262, 262, 421, 422, 453, 460, 480, 486]}, "dispersion_cm-1": {"(ζ, 0, 0)": {"ζ = 0": [0, 0, 0, 98, 98, 104, 125, 125, 161, 183, 196, 198, 198, 205, 213, 249, 256, 271, 385, 431, 464, 468, 481, 508], "ζ = 1/4*": [45, 52, 68, 94, 97, 107, 120, 128, 157, 175, 189, 200, 202, 204, 208, 253, 259, 268, 393, 432, 467, 468, 480, 488], "ζ = 1/2*": [76, 81, 81, 88, 107, 107, 136, 137, 146, 159, 179, 195, 199, 208, 209, 261, 261, 262, 418, 424, 460, 468, 473, 479], "ζ = 3/4*": [73, 76, 86, 98, 102, 104, 111, 133, 139, 163, 185, 195, 198, 213, 216, 255, 257, 272, 392, 434, 441, 484, 487, 508], "ζ = 1": [70, 70, 87, 97, 97, 99, 99, 124, 136, 154, 197, 197, 200, 215, 221, 251, 251, 280, 384, 424, 424, 494, 494, 537]}, "(ζ, ζ, 0)": {"ζ = 0": [0, 0, 0, 98, 98, 104, 125, 125, 161, 183, 196, 198, 198, 205, 213, 249, 256, 271, 385, 431, 464, 468, 481, 508], "ζ = 1/8*": [28, 35, 53, 98, 98, 105, 120, 127, 158, 179, 192, 200, 201, 203, 212, 250, 258, 270, 389, 432, 465, 467, 480, 500], "ζ = 1/4*": [51, 69, 88, 93, 95, 99, 110, 138, 141, 179, 188, 195, 204, 207, 213, 252, 262, 266, 407, 433, 459, 462, 483, 487], "ζ = 3/8*": [67, 76, 79, 81, 100, 102, 106, 113, 161, 181, 184, 192, 205, 208, 220, 255, 258, 267, 432, 434, 455, 457, 474, 493], "ζ = 1/2": [66, 74, 74, 76, 88, 98, 113, 114, 174, 177, 181, 197, 201, 210, 224, 255, 255, 269, 434, 442, 456, 457, 468, 496]}, "(0, 0, ζ)": {"ζ = 0": [0, 0, 0, 98, 98, 105, 125, 125, 161, 183, 196, 198, 198, 213, 213, 249, 249, 281, 385, 431, 431, 468, 468, 537], "ζ = 1/4*": [24, 24, 38, 98, 98, 103, 122, 122, 156, 187, 197, 198, 198, 203, 220, 250, 250, 281, 385, 430, 430, 472, 472, 537], "ζ = 1/2*": [46, 46, 73, 97, 97, 97, 114, 114, 147, 186, 193, 197, 197, 204, 223, 250, 250, 281, 385, 428, 428, 482, 482, 537], "ζ = 3/4*": [62, 62, 88, 96, 96, 105, 105, 107, 139, 168, 197, 197, 198, 211, 223, 251, 251, 280, 384, 425, 425, 491, 491, 537], "ζ = 1": [70, 70, 87, 97, 97, 99, 99, 124, 136, 154, 197, 197, 200, 215, 221, 251, 251, 280, 384, 424, 424, 494, 494, 537]}}, "density_of_states": {"bin_width_cm-1": 40, "percent_of_modes": [0, 9, 20, 7, 15, 11, 12, 0, 0, 1, 7, 10, 6, 0]}, "mean_frequency_cm-1": 233, "mean_frequency_by_element_cm-1": {"Cu": 133, "Be": 437, "Ga": 184, "Se": 169}, "debye_temperature_of_the_mean_frequency_K": 447, "widest_gap_cm-1": 103, "branch_groups": [{"branches": 15, "range_cm-1": [0, 226], "kinetic_energy_percent": {"Se": 68, "Cu": 20, "Ga": 10}}, {"branches": 3, "range_cm-1": [249, 281], "kinetic_energy_percent": {"Se": 51, "Ga": 48}}, {"branches": 6, "range_cm-1": [384, 537], "kinetic_energy_percent": {"Be": 94}}], "zero_point_energy_meV_per_atom": 43.4, "vibrational_free_energy_meV_per_atom": {"50 K": 43, "100 K": 40, "200 K": 24, "298 K": -1, "600 K": -118, "1000 K": -331}, "vibrational_entropy_J_per_K_mol_atoms": {"50 K": 2.8, "100 K": 9.1, "200 K": 20.3, "298 K": 28.5, "600 K": 44.8, "1000 K": 57.2}, "isochoric_heat_capacity_J_per_K_mol_atoms": {"50 K": 5.8, "100 K": 12.7, "200 K": 19.3, "298 K": 21.9, "600 K": 24.1, "1000 K": 24.6}, "isochoric_specific_heat_at_298_K_J_per_g_K": 0.375, "mean_on_site_force_constant_N_per_m": {"Cu": 79, "Be": 105, "Ga": 170, "Se": 159}, "rms_displacement_along_one_axis_at_298_K_Å": {"Cu": 0.11, "Be": 0.1, "Ga": 0.088, "Se": 0.083}, "rms_displacement_along_one_axis_at_0_K_Å": {"Cu": 0.049, "Be": 0.07, "Ga": 0.042, "Se": 0.04}, "rms_displacement_by_axis_at_298_K_Å": {"Cu": {"c": 0.108, "perpendicular to c": 0.111}, "Be": {"c": 0.101, "perpendicular to c": 0.1}, "Ga": {"c": 0.086, "perpendicular to c": 0.089}, "Se": {"c": 0.084, "perpendicular to c": 0.083}}}, "ground_state": {"method": "r²SCAN", "program": "dft", "energy_above_hull_meV_per_atom": 26, "magnetic_order": "none"}, "notes_on_the_results": {"notes": ["The zone's boundary is listed only where a wave doubles the cell. The softest mode there has 45% of its kinetic energy on Se, 37% on Cu and 19% on Ga, and moves the atoms mostly perpendicular to c. Cu moves furthest."]}, "run_times": {"this_property": ["r²SCAN single point, 11 runs (8 atoms, 128 k-points): 14 to 24 s each on 4 vCPUs (AMD EPYC), summing to 4.0 min.", "r²SCAN single point, 24 runs (16 atoms, 64 k-points): 13 to 25 s each on 16 vCPUs (AMD EPYC), summing to 6.5 min.", "r²SCAN DFPT permittivity and Born charges with their ground state (8 atoms, 5×5×5 k-mesh, further k-points of its own for the field's response): 24 s on 16 vCPUs (AMD EPYC).", "phonopy, phonon spectrum and thermal properties from given force constants (8 atoms): 2 s on 4 vCPUs (AMD EPYC).", "phonopy, phonon density of states from given force constants (8 atoms): 2 s on 4 vCPUs (AMD EPYC).", "phonopy, phonon dispersion from given force constants (8 atoms): 2 s on 4 vCPUs (AMD EPYC).", "Together these used 2.1 vCPU-hours."]}}